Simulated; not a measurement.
{"formula": "KVCl4", "space_group": "I4_1/amd", "property": "effective masses", "method": {"name": "r²SCAN+U+rVV10 without spin–orbit coupling or phonons, as the bare bands' conductivity masses, averaged over each edge's carriers at 300 K", "program": "The DFT code and BoltzTraP2 26.3.1"}, "notes": ["A carrier's mass is the harmonic mean over directions.", "The distance to the next band is the least at one k-point, among the states within 0.1 eV of the edge.", "A density-of-states mass is that of one band with both spins which would hold as many carriers.", "The moments are held in their order, which a real crystal may have lost at 300 K. Another order, even of nearly the same energy, can halve or double a heavy mass.", "These masses can depend strongly on the U, and with the same U two codes differed by a quarter in one of our tests. Real carriers in such a crystal may hop as small polarons, which are left out.", "Coordinates of k are in the reciprocal axes of the conventional cell.", "The remaining notes are on the crystal's structure and ground state.", "In our tests on five chlorides and bromides, the gap in r²SCAN with a U was up to 1.5 eV too narrow.", "r²SCAN+U+rVV10 can choose the wrong magnetic order, or give one to a crystal that really has none."], "caution": "Some of these results are doubtful; see the notes after them.", "values": {"electron_mass_mₑ": 4.6, "electron_masses_by_direction_mₑ": {"in the ab plane": 10, "along c": 2.2}, "electron_density_of_states_mass_mₑ": 5.9, "effective_density_of_conduction_states_at_300_K_per_cm3": 3.6e+20, "conduction_bottom_at": "near k = (0, 0, 0.66)", "distance_to_the_next_conduction_band_of_its_spin_eV": 0.0, "distance_to_the_conduction_bottom_of_the_other_spin_eV": 0.93, "hole_mass_mₑ": 11, "hole_masses_by_direction_mₑ": {"in the ab plane": 11, "along c": 12}, "hole_density_of_states_mass_mₑ": 7.6, "effective_density_of_valence_states_at_300_K_per_cm3": 5.2e+20, "valence_top_at": "Γ", "distance_to_the_next_valence_band_of_its_spin_eV": 0.0, "distance_to_the_valence_top_of_the_other_spin_eV": 1.66}, "structure": {"origin_choice": 2, "cell": {"a": 9.652, "c": 8.15}, "sites": [["K", "4a", 0, 0.75, 0.125], ["V", "4b", 0, 0.25, 0.375], ["Cl", "16h", 0, 0.0664, 0.208]], "relaxed_in": "r²SCAN+U+rVV10 (U = 1 eV on V)", "starting_structure": "a calculated one from the Alexandria database"}, "ground_state": {"method": "r²SCAN+U+rVV10", "program": "dft", "energy_above_hull_meV_per_atom": 95, "magnetic_order": "ferromagnetic", "kind_of_order_is_decided_in_this_method": false}, "notes_on_the_results": {"notes": ["The conduction band comes within 0.02 eV of its bottom at Γ too.", "The remaining notes are on the crystal's structure and ground state.", "The magnetic order is undecided, since the lowest states are too close to rank with confidence.", "The gap depends on the order: in r²SCAN+U+rVV10 and on the same k-points, another state, with opposed spins and no net moment, has a gap that is 0.23 eV wider."], "on_the_method": {"known_error": "We have no test on magnets or on bands as narrow as its electrons' and holes', whose masses depend strongly on the functional and the U, and whose real carriers often hop as small polarons."}}, "run_times": {"this_property": ["r²SCAN+U+rVV10 single point with band energies, 7 runs (12 atoms, 5×5×5 k-mesh, spin-polarised): from 8 s (bands at 1 k-point) to 71 s (bands at 320 k-points) on 16 vCPUs (Intel Xeon), summing to 4.4 min.", "BoltzTraP2, band interpolation and Boltzmann transport (12 atoms, 10 bands, 415 irreducible k-points): 12 s on 4 vCPUs (AMD EPYC).", "Together these used 71 vCPU-minutes."]}}